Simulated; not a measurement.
{"material": "amorphous Si₆₆Zr₁₉La₁₅ oxynitride with 31% N", "nominal_atomic_percent": {"La": 5.62, "N": 19.38, "O": 43.13, "Si": 24.75, "Zr": 7.13}, "how_its_cells_were_made": "The learned potential PET-MAD-S 1.6 cooled 6 melts of about 101 atoms (starting temperature 3900 to 4100 K) at 86 to 91 K/ps, with its pressure corrected to DFT's, to 45% of their starting temperature, and then to 300 K in a few ps. VASP, in r²SCAN+rVV10 without spin, then relaxed each glass's atoms and volume at 0 K. Springs kept the hot anions from pairing. So fast a quench leaves more disorder than a real glass has, and the composition may really crystallise or unmix.", "cell": "Number 3 of 6. One cell's values scatter about the glass's.", "atoms_in_the_cell": {"La": 6, "N": 20, "O": 45, "Si": 25, "Zr": 8}, "structure": {"method": "A learned potential's quench, last relaxed in r²SCAN+rVV10 by our DFT code.", "cubic_cell_side_angstrom": 11.123, "positions_angstrom": {"La": [[7.54, 1.36, 6.23], [9.33, 4.63, 9.27], [2.66, 5.04, 4.07], [2.39, 1.84, 1.31], [2.39, 0.75, 4.8], [6.75, 10.02, 2.08]], "N": [[0.71, 4.15, 8.89], [6.46, 2.95, 11.12], [5.63, 4.66, 9.19], [5.69, 6.17, 7.28], [7.83, 8.16, 4.62], [4.39, 7.08, 4.01], [4.27, 3.19, 2.43], [0.86, 10.43, 3.18], [9.32, 6.91, 2.27], [2.21, 6.41, 9.77], [7.87, 8.62, 0.39], [10.91, 8.45, 0.48], [9.76, 4.26, 2.82], [9.27, 9.63, 2.66], [8.77, 3.13, 5.06], [3.06, 5.64, 1.73], [8.48, 4.89, 0.4], [7.97, 5.48, 4.69], [7.07, 3.67, 2.6], [5.59, 5.27, 0.94]], "O": [[7.21, 0.84, 8.56], [7.95, 3.92, 7.43], [3.43, 0.36, 2.62], [4.92, 10.63, 7.26], [5.07, 4.77, 4.85], [3.1, 8.17, 0.22], [0.08, 1.32, 5.41], [3.11, 9.56, 4.39], [6.69, 6.75, 2.88], [8.74, 9.5, 9.16], [3.14, 11.06, 9.28], [10.02, 9.9, 5.2], [1.05, 10.21, 6.21], [5.74, 2.18, 4.5], [4.89, 8.4, 6.15], [10.04, 2.23, 9.27], [8.16, 0.74, 0.09], [5.01, 7.08, 10.02], [1.14, 1.35, 7.97], [3.64, 8.51, 8.49], [7.63, 10.86, 4.53], [5.34, 3.28, 6.86], [9.79, 5.4, 6.76], [7.53, 6.94, 9.29], [3.27, 2.91, 5.27], [5.66, 0.23, 11.05], [3.72, 3.6, 11.01], [4.67, 2.23, 9.14], [3.25, 4.8, 7.73], [4.78, 9.0, 2.0], [10.58, 11.11, 0.82], [1.46, 2.71, 3.21], [11.09, 5.47, 0.71], [0.56, 4.62, 5.14], [1.87, 10.47, 0.51], [1.73, 7.87, 2.65], [6.19, 9.1, 8.84], [6.37, 1.26, 2.08], [1.03, 6.2, 7.3], [10.84, 7.16, 5.11], [0.4, 10.47, 9.58], [9.97, 1.23, 3.0], [9.61, 0.31, 7.24], [1.34, 1.73, 10.26], [2.28, 7.49, 5.49]], "Si": [[6.03, 6.3, 8.99], [4.81, 3.26, 5.34], [0.37, 9.98, 0.06], [8.64, 9.6, 4.35], [9.68, 5.35, 1.52], [0.07, 5.89, 6.04], [5.13, 3.4, 10.15], [7.61, 8.55, 9.81], [8.19, 6.89, 3.57], [7.01, 4.33, 0.97], [4.94, 9.06, 7.68], [8.3, 4.05, 3.66], [10.77, 11.06, 6.17], [0.52, 2.54, 9.01], [3.64, 8.18, 5.02], [8.59, 4.51, 6.08], [6.73, 1.36, 0.44], [4.16, 4.43, 1.27], [4.88, 4.68, 7.66], [5.77, 2.6, 2.87], [1.64, 0.41, 9.25], [3.45, 7.56, 9.84], [9.36, 8.38, 1.31], [1.83, 5.35, 8.47], [10.49, 10.92, 2.48]], "Zr": [[8.98, 0.36, 9.33], [2.76, 9.64, 2.12], [0.85, 8.74, 4.56], [10.77, 2.8, 3.98], [1.47, 6.8, 0.74], [4.86, 6.98, 1.95], [6.03, 6.64, 5.19], [5.13, 0.37, 9.1]]}}, "density": {"method": "The volume that VASP's r²SCAN+rVV10 gave after the learned potential's quench.", "known_error": "It was 4% from the measured density (root mean square) in 45 oxide glasses and dense films.", "g_per_cm3": 3.94}, "thermal_conductivity": {"method": "Calculated by the harmonic theory of Allen and Feldman, in r²SCAN+rVV10 without spin, by our plane-wave PAW DFT code. That relaxed the cell's atoms again at its volume, to 0.003 eV/Å, and found its force constants by perturbation theory, at 500 eV and Γ. They were interpolated to 4×4×4 wavevectors, with the long-ranged forces of the Born charges. A mode's diffusivity sums its couplings to the others by the heat flux, and we gave that sum's delta function a Gaussian's standard deviation of 1.4 meV, which is four spacings of the lower half of the modes. The modes have Bose–Einstein statistics, and the structure is frozen at every temperature. Anharmonicity, the long free paths of sound waves, any electrons' heat and a film's interfaces are left out.", "known_error": "It usually reads low, and it failed its check on films. For about 55 bulk oxide glasses at room temperature, it gave a median 0.8 of the measured value, and 0.65 to 1.1 for eight in ten. About a quarter of those were measured as diffusivities, which we multiplied by our own heat capacities. For 19 oxide and nitride films the median was 0.8 too, but that range was 0.5 to 1.6, and it predicted the changes between one laboratory's films no better than assuming none. In–Zn and In–Ga–Zn oxides read 0.45 to 0.75, and no oxide of Hf or Zr could be checked. Other temperatures are nearly unchecked, and the cold values can be much lower still, as Si₃N₄'s was at 100 K.", "at_300_k_w_per_m_k": 0.722, "along_x_y_and_z_at_300_k_w_per_m_k": [0.711, 0.72, 0.736], "by_temperature_w_per_m_k": {"100 K": 0.339, "150 K": 0.482, "200 K": 0.586, "250 K": 0.664, "300 K": 0.722, "400 K": 0.802, "500 K": 0.851, "600 K": 0.882}}, "dielectric_response": {"method": "Perturbation theory in r²SCAN+rVV10 by our DFT code, on a shifted 2×2×2 mesh, with the ions' part from the harmonic modes at Γ. One soft mode can dominate that part in a cell.", "known_error": "These weren't themselves checked against measurements. In 356 oxide cells both constants were a median 2% above those of a method in VASP, whose static constant erred by about 25% against measured oxides. That one was 1.6 to 1.8 times too high for five of nine films with much La or Zr, and only 0.4 to 0.6 of the four highest measured constants, those of Nb₂O₅, SrTa₂O₆, LaLuO₃ and a bismuth borate.", "electronic_dielectric_constant": 3.64, "static_dielectric_constant": 12.1, "mean_born_charges_e": {"La": 4.02, "N": -2.48, "O": -2.1, "Si": 3.28, "Zr": 4.74}}, "run_times": ["r²SCAN+rVV10 relaxation, perturbation theory with a field and Allen–Feldman sums in our DFT code (104 atoms): 425 s on 16 vCPUs (AMD EPYC)."]}